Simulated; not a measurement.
{"formula": "SnS", "space_group": "Cmcm", "property": "surface energy and band edges", "of": {"face": "(0 1 0)", "termination": "Sn, with S at 0.32 Å beneath it as cut"}, "method": {"name": "r²SCAN+rVV10 on a slab, with HSE06 for the band edges that are marked so", "program": "dft", "known_error": "In our tests on ten faces, ionisation energies were on average 0.4 eV off in HSE06 and 0.8 in r²SCAN, and up to 1.1 and 1.7 too low (MgO), and seven faces' affinities 0.3 and 0.4 eV off on average, and up to 0.9 and 1.2; the surface energy is untested."}, "notes": ["Layers, chains or molecules can stay where the learned potential left them, with forces under the limit, so the outer atoms' moves are unsure.", "The cut breaks no bond between nearest neighbours.", "The slab is bare and stoichiometric. A learned potential (PET-OMat) chose its cut and starting positions, from which r²SCAN+rVV10 relaxed it, with its middle held. A reconstruction may have been missed.", "The values leave out spin–orbit coupling.", "The remaining notes are on the crystal's structure and ground state.", "A real form can lie above another if it is made at high pressure or temperature. DFT can also misrank two forms, as r²SCAN puts rutile above anatase, and hcp Co above bcc."], "caution": "Some of these results are doubtful; see the notes after them.", "structure": {"cell": {"a": 4.062, "b": 11.565, "c": 4.063}, "sites": [["Sn", "4c", 0, 0.1251, 0.25], ["S", "4c", 0, 0.3476, 0.25]], "relaxed_in": "r²SCAN+rVV10", "starting_structure": "a calculated one from the Materials Project", "slab": {"atoms": 16, "thickness_A": 23.1, "surface_cell": {"a": 4.06, "b": 4.06, "gamma": 90.0}}}, "values": {"surface_energy_J_per_m2": 0.26, "cleavage_energy_meV_per_A2": 32.5, "ionisation_energy_eV": 4.2, "electron_affinity_eV": 3.91, "ionisation_energy_hse06_eV": 4.26, "electron_affinity_hse06_eV": 3.7, "gap_at_face_eV": 0.3, "tensile_surface_stress_averaged_over_directions_N_per_m": 0.0, "outer_atoms_move_out_from_slab_middle_A": {"Sn": 0.02}}, "measured": ["Measured on SnS (Pnma): electron affinity 3.65 eV (single crystal, 300 K, XPS and IPES).", "Measured on SnS (Pnma): ionisation energy 4.71 eV (single crystal, 300 K, XPS)."], "ground_state": {"method": "r²SCAN+rVV10", "program": "dft", "energy_above_hull_meV_per_atom": 23, "magnetic_order": "none"}, "notes_on_the_results": {"notes": ["Relaxed in a learned potential, the crystal itself gains a little by distorting, which may have lowered this surface energy by up to 0.02 J/m².", "The remaining notes are on the crystal's structure and ground state.", "The crystal lies 23 meV per atom above another structure of this formula, a measured one (COD 8104281) in space group Pnma.", "In r²SCAN+rVV10, a gap as narrow as this crystal's is often half the real one, or less."]}, "run_times": {"this_property": ["The learned potential PET-OMat, first guess at the structure, which DFT may not use (4 atoms): 9 s on 4 vCPUs (Intel Xeon).", "The learned potential PET-OMat, screening and relaxations of candidate slabs, 3 runs (at most 128 atoms): from 33 s (1 face) to 73 s (13 faces) on 16 vCPUs (AMD EPYC), summing to 2.4 min.", "r²SCAN+rVV10 relaxation in a fixed cell, 6 runs (cell with vacuum): from 6 s (16 atoms, 36 k-points, 2 steps) to 50 s (32 atoms, 16 k-points, 8 steps) on 16 vCPUs (AMD EPYC), summing to 2.3 min.", "r²SCAN+rVV10 single point, 6 runs: from 7 s (4 atoms, 294 k-points) to 20 s (16 atoms, 49 k-points, cell with vacuum) on 4 vCPUs (AMD EPYC), summing to 67 s.", "r²SCAN+rVV10 single point, 6 runs (cell with vacuum): from 7 s (24 atoms, 9 k-points) to 26 s (40 atoms, 20 k-points) on 16 vCPUs, summing to 89 s.", "r²SCAN+rVV10 single point with band energies, 3 runs (cell with vacuum): from 11 s (16 atoms, 49 k-points, bands at 39 k-points) to 47 s (40 atoms, 20 k-points, bands at 29 k-points) on 16 vCPUs (AMD EPYC), summing to 97 s.", "r²SCAN+rVV10 single point with band energies (4 atoms, 300 k-points, bands at 1 k-point): 5 s on 4 vCPUs (AMD EPYC).", "HSE06 single point with band energies (4 atoms, 300 k-points, bands at 5 k-points): 15 s on 16 vCPUs (AMD EPYC).", "HSE06 single point, 3 runs (cell with vacuum): from 50 s (12 atoms, 16 k-points) to 5.5 min (24 atoms, 9 k-points) on 16 vCPUs (AMD EPYC), summing to 12 min.", "Together these used 5.4 vCPU-hours.", "These runs were for 3 cuts of its faces together."]}}